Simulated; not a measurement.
{"formula": "SrZnAsF", "space_group": "P4/nmm", "property": "surface energy and band edges", "of": {"face": "(1 0 2)", "termination": "ZnF, with As at 0.50 Å beneath it as cut"}, "method": {"name": "r²SCAN on a slab, with HSE06 for the band edges that are marked so", "program": "dft", "known_error": "In our tests on ten faces, ionisation energies were on average 0.4 eV off in HSE06 and 0.8 in r²SCAN, and up to 1.1 and 1.7 too low (MgO), and seven faces' affinities 0.3 and 0.4 eV off on average, and up to 0.9 and 1.2; the surface energy is untested."}, "notes": ["The band edges are the crystal's own, and leave out the face's states in the gap.", "The cut breaks 8.0 Sr–As (3.32 Å), 4.0 Sr–F (2.48 Å), 4.0 Zn–As (2.56 Å) and 4.0 Zn–Zn (2.90 Å) bonds per nm², for the two new faces together.", "The Zn–Zn pairs were taken for bonds by their distances alone. Here those atoms are at most weakly bonded to each other, so those pairs are better read as contacts.", "The slab is bare and stoichiometric. A learned potential (PET-OMat) chose its cut and starting positions, from which r²SCAN relaxed it, with its middle held. A reconstruction may have been missed."], "structure": {"origin_choice": 2, "cell": {"a": 4.099, "c": 9.124}, "sites": [["Sr", "2c", 0.25, 0.25, 0.3468], ["Zn", "2a", 0.75, 0.25, 0], ["As", "2c", 0.25, 0.25, 0.8318], ["F", "2b", 0.75, 0.25, 0.5]], "relaxed_in": "r²SCAN", "starting_structure": "a calculated one from the Materials Project", "slab": {"atoms": 48, "thickness_A": 18.3, "surface_cell": {"a": 4.1, "b": 12.27, "gamma": 90.0}}}, "values": {"surface_energy_J_per_m2": 0.55, "ionisation_energy_eV": 3.73, "electron_affinity_eV": 2.65, "ionisation_energy_hse06_eV": 3.91, "electron_affinity_hse06_eV": 2.41, "gap_at_face_eV": 0.88, "filled_surface_states_above_valence_top_eV": 0.19, "tensile_surface_stress_averaged_over_directions_N_per_m": 0.9, "outer_atoms_move_out_from_slab_middle_A": {"Zn": -0.3, "F": -0.03}}, "ground_state": {"method": "r²SCAN", "program": "dft", "energy_above_hull_meV_per_atom": 0, "magnetic_order": "none"}, "notes_on_the_results": {"notes": ["The remaining notes are on the crystal's structure and ground state.", "At its size, the gap in r²SCAN is typically 20 to 40% too narrow, by our tests, and can be under half the real one."]}, "run_times": {"this_property": ["The learned potential PET-OMat, first guess at the structure, which DFT may not use (8 atoms): 17 s on 4 vCPUs (AMD EPYC).", "The learned potential PET-OMat, screening and relaxations of candidate slabs, 3 runs (at most 128 atoms): from 44 s (1 face) to 2.6 min (12 faces) on 16 vCPUs, summing to 4.2 min.", "r²SCAN relaxation in a fixed cell, 2 runs (8 k-points, cell with vacuum, 5 steps): 50 s (32 atoms) and 72 s (24 atoms) on 4 vCPUs.", "r²SCAN relaxation in a fixed cell, 6 runs (8 k-points, cell with vacuum): from 16 s (24 atoms, 5 steps) to 43 s (48 atoms, 6 steps) on 16 vCPUs (AMD EPYC), summing to 3.0 min.", "r²SCAN single point, 11 runs: from 6 s (8 atoms, 80 k-points) to 47 s (32 atoms, 10 k-points, cell with vacuum) on 4 vCPUs, summing to 4.3 min.", "r²SCAN single point, 4 runs (cell with vacuum): from 16 s (40 atoms, 10 k-points) to 29 s (40 atoms, 15 k-points) on 16 vCPUs (AMD EPYC), summing to 96 s.", "r²SCAN single point with band energies, 4 runs (bands at 21 k-points, cell with vacuum): from 30 s (40 atoms, 15 k-points) to 58 s (40 atoms, 10 k-points) on 16 vCPUs (AMD EPYC), summing to 2.9 min.", "r²SCAN single point with band energies, 2 runs (8 atoms, bands at 1 k-point): 7 s (75 k-points) and 8 s (147 k-points) on 4 vCPUs (AMD EPYC).", "HSE06 single point (8 atoms, 147 k-points): 14 s on 16 vCPUs (AMD EPYC).", "HSE06 single point, 4 runs (cell with vacuum): from 3.5 min (32 atoms, 3 k-points) to 5.1 min (24 atoms, 6 k-points) on 16 vCPUs (AMD EPYC), summing to 17 min.", "Together these used 8.1 vCPU-hours.", "These runs were for 4 cuts of its faces together."]}}